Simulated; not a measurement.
{"formula": "Zr2Fe3Al", "space_group": "R-3m", "property": "electric field gradients and quadrupole couplings", "method": {"name": "r²SCAN", "program": "dft", "known_error": "In our tests on 74 crystals, none a known magnet or with a U, 83 quadrupole couplings lay typically 10% from the measured ones, but small ones can be far off, and in four salts with nearly degenerate d orbitals Fe's Mössbauer splittings were mostly 1.6 to 3 times too large."}, "notes": ["The gradients are for atoms at rest. Vzz is the tensor's principal value of largest size. A coupling is the size of eQVzz/h, for the isotope's tabulated quadrupole moment Q (Stone, IAEA, INDC(NDS)-0833, 2021).", "The gradients are those of the magnetic state, whose order, uneven filling of the orbitals or slight distortion can give a site a gradient or an asymmetry that the structure's symmetry forbids. Where it makes a site's atoms differ, the largest is given. An NQR line leaves out the hyperfine field of that order, which would split it.", "The remaining notes are on the crystal's structure and ground state.", "r²SCAN puts the magnetic metals Cr, Fe and Co too low in energy beside many of their compounds, so one that has been made can seem unstable, most of all where that element is among its competing phases.", "r²SCAN can give a metal moments that are too large, or that the real one lacks, and can choose the wrong order."], "caution": "Some of these results are doubtful; see the notes after them.", "values": {"sites": {"Zr": {"Vzz_1e21_V_per_m2": -0.93, "asymmetry": 0.0, "isotope": "91Zr", "quadrupole_coupling_size_MHz": 3.94, "highest_NQR_line_MHz": 1.18}, "Fe": {"Vzz_1e21_V_per_m2": -5.08, "asymmetry": 0.05}, "Al": {"Vzz_1e21_V_per_m2": -1.16, "asymmetry": 0.0, "Vzz_axis": "along c", "isotope": "27Al", "quadrupole_coupling_size_MHz": 4.12, "highest_NQR_line_MHz": 1.24}}}, "structure": {"cell": {"a": 5.037, "c": 12.55}, "sites": [["Zr", "6c", 0, 0, 0.378], ["Fe", "9d", 0.5, 0, 0.5], ["Al", "3a", 0, 0, 0]], "relaxed_in": "r²SCAN", "starting_structure": "a calculated one from the Alexandria database"}, "ground_state": {"method": "r²SCAN", "program": "dft", "energy_above_hull_meV_per_atom": 15, "magnetic_order": "antiferromagnetic"}, "notes_on_the_results": {"notes": ["By Löwdin's projections, Al's p orbital along the axis of Vzz holds 0.97 electrons, and the two across it 0.91 each on average. These counts move charge from anions to cations, so they compare only between sites with like neighbours, and to about 0.03 electron. In our tests an imbalance of under 0.2 electron followed the gradient poorly.", "At Zr and Fe, a coarser mesh of k-points may change the gradient by up to a quarter, or by 0.04 × 10²¹ V/m² where it is small.", "The remaining notes are on the crystal's structure and ground state.", "The crystal lies 15 meV per atom above another structure of this formula, one from the Materials Project in space group P6_3/mmc."]}, "run_times": {"this_property": ["r²SCAN single point with electric field gradients, 2 runs (12 atoms, spin-polarised): 12 s (500 k-points) and 22 s (1,323 k-points) on 16 vCPUs (AMD EPYC).", "r²SCAN single point (12 atoms, 512 k-points, spin-polarised): 19 s on 16 vCPUs (AMD EPYC).", "Together these used 14 vCPU-minutes."]}}